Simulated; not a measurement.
{"formula": "BaVOF4", "space_group": "Fdd2", "property": "piezoelectric response", "method": {"name": "r²SCAN+U (U = 1 eV on V), from the Berry phases and stresses of strained cells, the Born charges and the vibrations at Γ, at 0 K, with those charges from Berry phases, and with the electronic permittivity in HSE06, in its magnetic order", "program": "dft", "known_error": "In our tests of r²SCAN on three crystals like wurtzite, d₃₃ was 2 to 20% from the measured one, and a soft crystal's coefficients, or those whose electrons' and atoms' parts largely cancel, can be much further off; none of those tests was on a magnet."}, "notes": ["Perturbation theory here doesn't take r²SCAN with spin, so the electronic permittivity, on which k² and g rest in part, is HSE06's. In our tests HSE06's electronic permittivity was 5% below the measured one in MnO, and 7 to 25% below PBEsol+U's in four oxides.", "The coefficients are the independent ones of one domain, in Voigt's notation, with x along a and y in the plane of a and b. e is for a held strain, and d for a free crystal. Both change sign in the inverted crystal.", "The remaining notes are on the crystal's structure and ground state.", "A real form can lie above another if it is made at high pressure or temperature. DFT can also misrank two forms, as r²SCAN puts rutile above anatase, and hcp Co above bcc.", "In our tests on five chlorides and bromides, the gap in r²SCAN with a U was up to 1.5 eV too narrow. We have tested no fluoride, whose gap may be several eV too narrow.", "r²SCAN+U can choose the wrong magnetic order, or give one to a crystal that really has none.", "A U can give moments to a compound with one d electron that really has none, as it does the metal SrVO₃, and VO₂, whose ions really pair."], "caution": "The crystal's structure or ground state is in some doubt; see the notes after the results.", "structure": {"cell": {"a": 7.869, "b": 27.661, "c": 7.36}, "sites": [["Ba", "16b", 0.0088, 0.1955, 0], ["V", "16b", -0.002, 0.1729, 0.5045], ["O", "16b", 0.0897, 0.4536, 0.8195], ["F", "16b", 0.0172, 0.1186, 0.6775], ["F", "16b", 0.0888, 0.2811, 0.8347], ["F", "16b", 0.083, 0.1376, 0.3018], ["F", "16b", 0.0861, 0.0493, 0.9205]], "relaxed_in": "r²SCAN+U (U = 1 eV on V)", "starting_structure": "a measured one from the Crystallography Open Database"}, "values": {"largest_longitudinal_e_C_per_m2": 0.71, "largest_longitudinal_d_pC_per_N": 8.6, "largest_shear_d_pC_per_N": 12.6, "size_of_hydrostatic_d_pC_per_N": 6.0, "largest_longitudinal_g_mV_m_per_N": 94.0, "largest_thickness_coupling_k2_percent": 5.5, "largest_shear_thickness_coupling_k2_percent": 3.8, "largest_clamped_film_e31f_C_per_m2": 0.46, "largest_harvesting_figure_GPa": 1.4, "e_C_per_m2": {"e15": 0.27, "e24": -0.22, "e31": 0.39, "e32": -0.1, "e33": 0.71}, "d_pC_per_N": {"d15": 12.6, "d24": -9.7, "d31": 3.6, "d32": -5.2, "d33": 7.6}, "elastic_constants_GPa": {"C11": 89.6, "C12": 31.6, "C13": 30.1, "C22": 92.6, "C23": 35.4, "C33": 103, "C44": 23.0, "C55": 21.6, "C66": 18.8}}, "ground_state": {"method": "r²SCAN+U", "program": "dft", "energy_above_hull_meV_per_atom": 15, "magnetic_order": "ferromagnetic", "kind_of_order_is_decided_in_this_method": false}, "notes_on_the_results": {"notes": ["The longitudinal e is largest in size along c, at +0.71 C/m². Of that, +0.06 comes from the electrons with the atoms held, and +0.65 from the atoms' shifts.", "A plate's most nearly longitudinal thickness vibration has a coupling k² of up to 5.5%, with the plate's normal along c. Along it, the static permittivity with the cell held is 9.6, and the stiffness against stretching is 103 GPa. A shear thickness vibration's k² is up to 3.8%, with the normal along a. Its motion is along (x, y, z) = (0.00, 0.00, 1.00), with an e of 0.27 C/m² in size and a stiffness at zero field of 21.6 GPa. The static permittivity along that normal is 9.8.", "In a film that its substrate holds in the plane, the transverse coefficient e₃₁,f, which is the charge on its faces for a stretch in the plane, is up to 0.46 C/m² in size, with the film's normal along (x, y, z) = (0.00, 0.88, 0.47). With that normal, e₃₁,f is +0.46 C/m² for a stretch along (x, y, z) = (0.00, −0.47, 0.88), against +0.23 for one across that. Of the +0.46, +0.02 comes from the electrons with the atoms held, and +0.44 from the atoms' shifts, to which the vibration at 31 cm⁻¹ (48% Ba and 46% F, by kinetic energy) gives +0.29. The harvesting figure e₃₁,f²/ε is up to 1.4 GPa, with the normal along (x, y, z) = (0.00, 0.87, 0.50), where the film's relative permittivity is 17.6.", "In size, the largest longitudinal d is 8.6 pC/N, along (x, y, z) = (0.61, 0.00, 0.79). The largest voltage coefficient g of a plate with electrodes on its faces, which is d over the free crystal's permittivity, both along its normal, is 94.0 mV m/N, along (x, y, z) = (0.62, 0.00, 0.79). The largest shear coefficient of any cut is 12.6 pC/N in size, with the field along a, and the shear in a plane that contains the field. The hydrostatic coefficient, which is the polarisation that an equal pressure on all sides gives, is 6.0 pC/N in size. For a field along the polar axis, in whichever sense gives the larger result, the least of the three principal strain coefficients is −5.2 pC/N.", "For comparison, the crystal was relaxed again and calculated wholly in PBEsol, with a U of 2.4 eV on V. Its volume there is 1.1% smaller. Its gap on the k-mesh is then 2.28 eV. That gives a largest longitudinal e of 0.93 C/m² and d of 12.2 pC/N. That relaxation, and any run in PBEsol with phonons or Berry phases, count in this record's times, but not in its values.", "The remaining notes are on the crystal's structure and ground state.", "The crystal lies 15 meV per atom above another structure of this formula, one built by analogy with a form of BaTiOF₄, in space group Pca2_1.", "The magnetic order is undecided, since the lowest states are too close to rank with confidence."]}, "run_times": {"this_property": ["r²SCAN+U finite-difference Γ-point phonons with their ground state (28 atoms, 40 k-points, spin-polarised): 9.6 min on 16 vCPUs (AMD EPYC).", "r²SCAN+U single point with Berry-phase polarisation, 50 runs (28 atoms, spin-polarised): from 31 s (5×5×5 k-mesh) to 3.1 min (6×6×6 k-mesh) on 16 vCPUs (AMD EPYC), summing to 96 min.", "HSE06 single point (28 atoms, 15 k-points, spin-polarised): 4.7 min on 16 vCPUs (AMD EPYC).", "HSE06 DFPT permittivity and Born charges with their ground state (28 atoms, 15 k-points, further k-points of its own for the field's response, spin-polarised): 6.3 min on 32 vCPUs (AMD EPYC).", "PBEsol+U single point, 2 runs (28 atoms, 25 k-points, spin-polarised): 39 to 48 s each on 4 vCPUs (AMD EPYC).", "PBEsol+U single point (28 atoms, 96 k-points, spin-polarised): 26 s on 16 vCPUs (AMD EPYC).", "PBEsol+U search for the lowest filling of the orbitals (28 atoms, 9 k-points, spin-polarised, light settings): 44 s on 4 vCPUs (AMD EPYC).", "PBEsol+U relaxation (28 atoms, 25 k-points, spin-polarised, 6 steps): 31 s on 16 vCPUs (AMD EPYC).", "PBEsol+U single point with band energies, 2 runs (28 atoms, 96 k-points, spin-polarised): 83 s (bands at 24 k-points) and 89 s (bands at 42 k-points) on 16 vCPUs (Intel Xeon).", "PBEsol+U DFPT Γ-point phonons, permittivity and Born charges with their ground state (28 atoms, 40 k-points, further k-points of its own for the field's response, spin-polarised): 3.7 min on 16 vCPUs (AMD EPYC).", "PBEsol+U single point with Berry-phase polarisation, 7 runs (28 atoms, 5×5×5 k-mesh, spin-polarised): 24 to 47 s each on 16 vCPUs (AMD EPYC), summing to 4.1 min.", "Together these used 36 vCPU-hours."]}}